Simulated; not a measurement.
{"formula": "KLiWF6", "space_group": "C2/c", "property": "electric field gradients and quadrupole couplings", "method": {"name": "r²SCAN+U (U = 3 eV on W)", "program": "dft", "known_error": "In our tests on 74 crystals, none a known magnet or with a U, 83 quadrupole couplings lay typically 10% from the measured ones, but small ones can be far off, and in four salts with nearly degenerate d orbitals Fe's Mössbauer splittings were mostly 1.6 to 3 times too large."}, "notes": ["The gradients are for atoms at rest. Vzz is the tensor's principal value of largest size. A coupling is the size of eQVzz/h, for the isotope's tabulated quadrupole moment Q (Stone, IAEA, INDC(NDS)-0833, 2021). A site's number counts its element's sites in the structure's order.", "Spin–orbit coupling is left out, which can move the gradients at and beside W. In our tests it moved some heavy elements' by next to nothing, and Bi's in Bi₂Se₃ by over half.", "We haven't compared a gradient at W with measurement, so the known error doesn't cover it.", "The gradients are those of the magnetic state, whose order, uneven filling of the orbitals or slight distortion can give a site a gradient or an asymmetry that the structure's symmetry forbids. Where it makes a site's atoms differ, the largest is given. An NQR line leaves out the hyperfine field of that order, which would split it.", "The remaining notes are on the crystal's structure and ground state.", "The gap in r²SCAN+U may be too narrow, but a U on Mo or W can also open a gap in a crystal that is really a metal.", "The magnetic orders were compared without spin–orbit coupling, which is strong on W, and can change which is lowest.", "r²SCAN+U can choose the wrong magnetic order, or give one to a crystal that really has none.", "With a U, an order of the d orbitals can distort a crystal far more than it really does."], "caution": "The crystal's structure or ground state is in some doubt; see the notes after the results.", "values": {"sites": {"K": {"Vzz_1e21_V_per_m2": -1.81, "asymmetry": 0.38, "isotope": "39K", "quadrupole_coupling_size_MHz": 2.64, "highest_NQR_line_MHz": 1.35}, "Li": {"Vzz_1e21_V_per_m2": 0.069, "asymmetry": 0.61, "Vzz_axis": "towards a neighbouring F", "isotope": "7Li", "quadrupole_coupling_size_MHz": 0.067, "highest_NQR_line_MHz": 0.035}, "W": {"Vzz_1e21_V_per_m2": -27.0, "asymmetry": 0.43}, "F1": {"Vzz_1e21_V_per_m2": 7.85, "asymmetry": 0.69}, "F2": {"Vzz_1e21_V_per_m2": 7.13, "asymmetry": 0.64}, "F3": {"Vzz_1e21_V_per_m2": 8.74, "asymmetry": 0.2}}}, "structure": {"cell": {"a": 5.464, "b": 9.054, "c": 11.376, "beta": 90.94}, "sites": [["K", "4a", 0, 0, 0], ["Li", "4e", 0, 0.3215, 0.25], ["W", "4e", 0, 0.6643, 0.25], ["F", "8f", 0.137, 0.4981, 0.342], ["F", "8f", 0.1831, 0.1954, 0.8478], ["F", "8f", 0.1888, 0.1757, 0.3426]], "relaxed_in": "r²SCAN+U (U = 3 eV on W)", "starting_structure": "a calculated one from the Alexandria database"}, "ground_state": {"method": "r²SCAN+U", "program": "dft", "energy_above_hull_meV_per_atom": 19, "magnetic_order": "ferromagnetic", "kind_of_order_is_decided_in_this_method": false}, "notes_on_the_results": {"notes": ["The remaining notes are on the crystal's structure and ground state.", "The crystal's relaxation began in space group P-31c with 18 atoms in the primitive cell, and didn't keep that symmetry.", "The lowest calculated mixture of competing phases rests on the fitted energy of W, with which that metal's compounds are usually off by 0.1 eV for each of its atoms, and seldom by over 0.3. Alloys and other metal-rich compounds of W are left out in r²SCAN+U, and one of them might lower the mixture.", "The magnetic order is undecided, since the lowest states are too close to rank with confidence.", "The electrons with a U may settle in several states, and this is the lowest that a search found in this cell."]}, "run_times": {"this_property": ["r²SCAN+U single point with electric field gradients (18 atoms, 147 k-points, spin-polarised): 28 s on 16 vCPUs (Intel Xeon)."]}}